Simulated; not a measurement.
{"formula": "Y2NpPuO8", "space_group": "P-1", "property": "Bader charges", "method": {"name": "r²SCAN+U (U = 1 eV on Np and 1 eV on Pu), with Bader's analysis of the density", "program": "our DFT code", "known_error": "In our tests on over 100 crystals, our DFT code's and VASP's mean charges of an element differed by 0.01 e in the median, and by about 0.3 e at most, in perchlorates, where our DFT code's match a calculation with all the electrons."}, "notes": ["A Bader charge is not an oxidation state: in a salt it's usually smaller, and in an alloy it also counts how the atoms share the space.", "Our own script averages the atoms' charges, and gives any maximum of the density on a bond between two like atoms of a non-metal or metalloid to those atoms.", "The values leave out spin–orbit coupling.", "The remaining notes are on the crystal's structure and ground state.", "The ground state's moments on neptunium and plutonium are the spins alone, without the orbital moments that spin–orbit coupling brings. The real moments on neptunium and plutonium, and their order, may be quite different, or they may vanish.", "An order of f orbitals can distort a crystal far more here than it really does.", "r²SCAN+U can choose the wrong magnetic order, or give one to a crystal that really has none."], "structure": {"cell": {"a": 3.786, "b": 5.335, "c": 7.566, "alpha": 86.71, "beta": 89.87, "gamma": 87.23}, "sites": [["Y", "2i", 0.4997, 0.5005, 0.2527], ["Np", "1a", 0, 0, 0], ["Pu", "1b", 0, 0, 0.5], ["O", "2i", 0.0214, 0.2356, 0.7624], ["O", "2i", 0.0208, 0.242, 0.2651], ["O", "2i", 0.4703, 0.7619, 0.9871], ["O", "2i", 0.4824, 0.7608, 0.4876]], "relaxed_in": "r²SCAN+U (U = 1 eV on Np and 1 eV on Pu)", "starting_structure": "a calculated one from the Alexandria database"}, "values": {"mean_charges_e": {"Y": 2.27, "Np": 2.74, "Pu": 2.63, "O": -1.24}, "mean_basin_volumes_Å3": {"Y": 11.8, "Np": 14.6, "Pu": 14.3, "O": 12.5}}, "ground_state": {"method": "r²SCAN+U", "program": "our DFT code", "energy_above_hull_meV_per_atom": 16, "magnetic_order": "ferromagnetic"}, "notes_on_the_results": {"notes": ["The remaining notes are on the crystal's structure and ground state.", "The crystal's relaxation began in space group Pmmm with 12 atoms in the primitive cell, and didn't keep that symmetry."]}, "run_times": {"this_property": ["Our DFT code, r²SCAN+U single point with Bader charges (12 atoms, 240 k-points, spin-polarised): 61 s on 16 vCPUs (Intel Xeon)."]}}